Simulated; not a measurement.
{"material": "amorphous AlNbO₄ on InAs", "family": "amorphous insulators on silicon, germanium and other cubic channels", "design": {"channel": "InAs", "host": "Al", "guest": "Nb", "share": 0.5, "nitrogen": 0}, "what": "one periodic stack of amorphous AlNbO₄ and InAs(001), with two interfaces", "formula": "Al27In48Nb27As40O120", "method": "A stack is periodic, with two abrupt interfaces on InAs(001), and has no native oxide, interlayer, hydrogen or fixed charge. Both of the channel's faces end in In. The insulator has just enough extra anions to take the electrons of the faces' cut bonds. The insulator was melted and quenched between the faces by the learned potential PET-MAD, with every mass set to 25 u, under restraints that keep the channel whole, its back bonds free of anions, the anions apart and the film unpolarised. Then r²SCAN relaxed it for up to about eight steps at one k-point, with the channel's inner planes held, and lined up the two sides by the potentials at their atoms. The insulator's edges are medians over 6 cells of the glass alone, which PET-MAD quenched and r²SCAN relaxed. They are from PBE0 with 1/ε∞ of exact exchange, in one snapshot of PET-MAD's zero-point and 300 K vibrations. The channel's edges are HSE06's at r²SCAN's lattice, with the valence edge raised as spin–orbit coupling raises r²SCAN's. The code is our DFT code, but for the channel's lattice and spin–orbit shift and the glass's ε∞, which are VASP's.", "check_against_measurements": {"summary": "This method failed its check, against internal photoemission from one group on 12 channels and photoemission from seven groups on silicon. Between channels, a change in the insulator's conduction edge over the channel's valence edge was 0.68 eV off (root mean square), where 0.5 was allowed and predicting no change gives 0.70. A change of insulator was 0.69 eV off for electrons, against 0.64, and 0.87 for holes, against 0.92. Without silica, both were about twice as far off as predicting no change. Against internal photoemission, the conduction edges of insulators other than silica lay 0.5 eV too low on silicon, on average, and 0.5 eV too high on germanium. Barriers for holes were 0.7 eV too high on average, and Al₂O₃'s and HfO₂'s on silicon 0.9 to 2.3 eV too high. Nine of the alloy channels weren't compared, SiGe among them. The channel's gap, which the barrier for electrons subtracts, is unchecked, as are the density, the permittivity and the bonds.", "properties": {}}, "caveats": ["The potential feels no long-range field, and it sets where the ions near the interface end up, and so the interface's dipole. Melting eight pairs again in r²SCAN moved their mean barriers by up to 0.7 eV, and the standard errors leave that out.", "A stack has a gap if r²SCAN gives it over 0.3 eV at its one k-point. The others are averaged in, and the mean is unsound if they are the majority.", "By our own rule, a cell is partly crystallised if its cations' strongest Bragg peak is over half a perfect crystal's. Glassy ones have 0.15 to 0.4 of it, and some lie between.", "The hybrid's gaps of these glasses can miss those of real films by about 2 eV either way. Silica's is 9.9 eV against a measured 8.9 (Afanas'ev and Stesmans, 2000)."], "against_photoemission": "This very pair wasn't compared. In the check's Al₂O₃ on InAs, the insulator's conduction edge over the channel's valence edge is 0.26 eV above one group's measured value, and the barrier for holes is 0.80 eV above what follows from that group's gap of the insulator. This design may miss by another amount.", "this_stack": {"electron_barrier_ev": 2.656, "hole_barrier_ev": 2.977, "r2scan_gap_at_one_k_point_ev": 1.266}, "mean_of_all_stacks": {"electron_barrier_ev": 2.671, "hole_barrier_ev": 2.96, "percent_with_a_gap": 100.0}, "partly_crystallised": false, "strongest_bragg_peak_of_the_cations": 0.144, "mean_atom_of_the_channel_faces": {"bonds_to_insulator_anions": 2.5, "bonds_to_insulator_cations": 0.312, "bonds_along_the_face": 0.0, "share_with_under_four_bonds": 0.0}, "largest_force_left_ev_angstrom": 0.343, "quench_ps": 14.1, "structure_from_learned_potential": {"lattice_angstrom": [[12.219, 0.0, 0.0], [0.0, 12.219, 0.0], [0.0, 0.0, 34.82]], "sites_fractional": [["In", 0.9616, 0.9848, 0.4263], ["In", 0.2818, 0.2869, 0.4304], ["In", 0.0129, 0.5241, 0.4454], ["In", 0.2356, 0.7485, 0.432], ["In", 0.5052, 0.0206, 0.4365], ["In", 0.7199, 0.2446, 0.4474], ["In", 0.525, 0.5227, 0.4449], ["In", 0.7495, 0.7503, 0.4263], ["As", 0.1247, 0.3936, 0.3959], ["As", 0.3758, 0.1311, 0.3911], ["As", 0.1216, 0.8846, 0.3909], ["As", 0.3813, 0.6264, 0.3976], ["As", 0.6318, 0.3867, 0.3981], ["As", 0.8557, 0.1404, 0.3932], ["As", 0.6165, 0.8838, 0.3927], ["As", 0.8845, 0.6191, 0.3919], ["In", 0.0023, 0.2544, 0.3523], ["In", 0.252, 0.0047, 0.3488], ["In", 0.0013, 0.7502, 0.3492], ["In", 0.2535, 0.5053, 0.3503], ["In", 0.5081, 0.2582, 0.3512], ["In", 0.7502, 0.0027, 0.3492], ["In", 0.4977, 0.7509, 0.3503], ["In", 0.754, 0.5007, 0.3501], ["As", 0.125, 0.125, 0.307], ["As", 0.375, 0.375, 0.307], ["As", 0.125, 0.625, 0.307], ["As", 0.375, 0.875, 0.307], ["As", 0.625, 0.125, 0.307], ["As", 0.875, 0.375, 0.307], ["As", 0.625, 0.625, 0.307], ["As", 0.875, 0.875, 0.307], ["In", 0.0, 0.0, 0.2632], ["In", 0.25, 0.25, 0.2632], ["In", 0.0, 0.5, 0.2632], ["In", 0.25, 0.75, 0.2632], ["In", 0.5, 0.0, 0.2632], ["In", 0.75, 0.25, 0.2632], ["In", 0.5, 0.5, 0.2632], ["In", 0.75, 0.75, 0.2632], ["As", 0.125, 0.375, 0.2193], ["As", 0.375, 0.125, 0.2193], ["As", 0.125, 0.875, 0.2193], ["As", 0.375, 0.625, 0.2193], ["As", 0.625, 0.375, 0.2193], ["As", 0.875, 0.125, 0.2193], ["As", 0.625, 0.875, 0.2193], ["As", 0.875, 0.625, 0.2193], ["In", 0.0, 0.25, 0.1755], ["In", 0.25, 0.0, 0.1755], ["In", 0.0, 0.75, 0.1755], ["In", 0.25, 0.5, 0.1755], ["In", 0.5, 0.25, 0.1755], ["In", 0.75, 0.0, 0.1755], ["In", 0.5, 0.75, 0.1755], ["In", 0.75, 0.5, 0.1755], ["As", 0.125, 0.125, 0.1316], ["As", 0.375, 0.375, 0.1316], ["As", 0.125, 0.625, 0.1316], ["As", 0.375, 0.875, 0.1316], ["As", 0.625, 0.125, 0.1316], ["As", 0.875, 0.375, 0.1316], ["As", 0.625, 0.625, 0.1316], ["As", 0.875, 0.875, 0.1316], ["In", 0.9999, 0.0023, 0.0872], ["In", 0.249, 0.2468, 0.0879], ["In", 0.9919, 0.51, 0.0873], ["In", 0.2423, 0.7564, 0.0894], ["In", 0.502, 0.0028, 0.0844], ["In", 0.741, 0.2549, 0.0864], ["In", 0.5071, 0.492, 0.0892], ["In", 0.7469, 0.7559, 0.0871], ["As", 0.1152, 0.3751, 0.0457], ["As", 0.3697, 0.129, 0.0409], ["As", 0.1093, 0.8644, 0.0419], ["As", 0.3874, 0.6376, 0.0533], ["As", 0.5998, 0.3594, 0.0401], ["As", 0.882, 0.1387, 0.045], ["As", 0.6344, 0.8824, 0.0389], ["As", 0.864, 0.6325, 0.0402], ["In", 0.9646, 0.2929, 0.9982], ["In", 0.2572, 0.9731, 0.0042], ["In", 0.9571, 0.7822, 0.9928], ["In", 0.2593, 0.5055, 0.0183], ["In", 0.4221, 0.2813, 0.9868], ["In", 0.7599, 0.0257, 0.9974], ["In", 0.5162, 0.7294, 0.0017], ["In", 0.7276, 0.4964, 0.0046], ["O", 0.1777, 0.2163, 0.4705], ["O", 0.8595, 0.7858, 0.7527], ["O", 0.2868, 0.2637, 0.9483], ["O", 0.2282, 0.8798, 0.9446], ["Al", 0.0097, 0.3539, 0.9071], ["Nb", 0.3656, 0.8413, 0.9363], ["O", 0.6766, 0.9945, 0.9366], ["O", 0.4054, 0.1947, 0.5963], ["O", 0.7952, 0.1776, 0.5545], ["O", 0.1579, 0.2717, 0.7885], ["O", 0.0483, 0.1713, 0.5364], ["Nb", 0.6885, 0.4529, 0.8044], ["Nb", 0.9669, 0.4818, 0.5389], ["Al", 0.4796, 0.0679, 0.5898], ["O", 0.3023, 0.5228, 0.5579], ["O", 0.7381, 0.9988, 0.6095], ["O", 0.3666, 0.7617, 0.5399], ["Al", 0.7854, 0.3148, 0.7308], ["Al", 0.357, 0.5546, 0.9452], ["Al", 0.2276, 0.3536, 0.7564], ["O", 0.4271, 0.9334, 0.4793], ["O", 0.1988, 0.0778, 0.8985], ["O", 0.9907, 0.8115, 0.5177], ["Al", 0.2067, 0.0074, 0.8563], ["Nb", 0.3664, 0.4927, 0.8671], ["Al", 0.4816, 0.0222, 0.6846], ["O", 0.4697, 0.5263, 0.9075], ["Nb", 0.9958, 0.1512, 0.6926], ["Al", 0.6557, 0.1142, 0.7714], ["O", 0.455, 0.959, 0.9166], ["Nb", 0.9116, 0.129, 0.5173], ["O", 0.3795, 0.9327, 0.7038], ["Al", 0.735, 0.3081, 0.5451], ["O", 0.8756, 0.5524, 0.4862], ["O", 0.2433, 0.308, 0.7062], ["O", 0.4153, 0.6899, 0.951], ["O", 0.112, 0.2825, 0.8791], ["O", 0.9057, 0.2534, 0.7176], ["O", 0.0522, 0.4427, 0.9507], ["O", 0.4294, 0.3509, 0.4586], ["Al", 0.6188, 0.2128, 0.8467], ["O", 0.0234, 0.2428, 0.9444], ["Nb", 0.8637, 0.0948, 0.8424], ["Nb", 0.3598, 0.3321, 0.5878], ["O", 0.0085, 0.6774, 0.9486], ["O", 0.3288, 0.1137, 0.7765], ["O", 0.0334, 0.6539, 0.728], ["O", 0.0652, 0.2539, 0.6614], ["O", 0.622, 0.989, 0.6951], ["Al", 0.1805, 0.0973, 0.7718], ["O", 0.8995, 0.6253, 0.554], ["O", 0.522, 0.1033, 0.8605], ["O", 0.8657, 0.2193, 0.4794], ["O", 0.8952, 0.6712, 0.8554], ["Nb", 0.6314, 0.4972, 0.5983], ["O", 0.3973, 0.9751, 0.5626], ["Al", 0.4668, 0.3376, 0.7948], ["O", 0.6878, 0.5453, 0.5455], ["O", 0.7275, 0.1402, 0.8196], ["O", 0.4695, 0.162, 0.7023], ["O", 0.3706, 0.3272, 0.7591], ["Al", 0.4652, 0.4809, 0.6614], ["Al", 0.101, 0.229, 0.8327], ["Nb", 0.4167, 0.619, 0.544], ["O", 0.1382, 0.4972, 0.6751], ["O", 0.9037, 0.9679, 0.8155], ["O", 0.7172, 0.5959, 0.8167], ["O", 0.3945, 0.8919, 0.7823], ["O", 0.19, 0.9551, 0.7547], ["O", 0.7581, 0.0118, 0.7574], ["O", 0.1497, 0.8768, 0.8556], ["O", 0.1252, 0.6613, 0.8774], ["O", 0.9975, 0.8221, 0.6008], ["O", 0.8074, 0.596, 0.702], ["O", 0.6211, 0.6071, 0.9733], ["O", 0.4821, 0.3618, 0.6894], ["Nb", 0.3372, 0.9119, 0.5203], ["Nb", 0.1427, 0.6297, 0.7636], ["O", 0.1042, 0.6636, 0.4594], ["O", 0.2157, 0.6356, 0.6187], ["Al", 0.9877, 0.7369, 0.5621], ["O", 0.6533, 0.3561, 0.5822], ["O", 0.5055, 0.1733, 0.9495], ["O", 0.0875, 0.1274, 0.7336], ["O", 0.7103, 0.8179, 0.818], ["O", 0.8545, 0.8666, 0.4501], ["O", 0.6506, 0.4119, 0.9352], ["O", 0.8345, 0.3851, 0.9757], ["Nb", 0.7111, 0.0561, 0.6587], ["O", 0.8618, 0.3774, 0.5432], ["O", 0.8648, 0.0419, 0.8918], ["Nb", 0.4901, 0.2626, 0.4988], ["Al", 0.729, 0.5146, 0.6738], ["O", 0.0545, 0.4488, 0.4975], ["Al", 0.1666, 0.3555, 0.6656], ["O", 0.8686, 0.3204, 0.899], ["Nb", 0.7514, 0.7094, 0.8589], ["O", 0.5851, 0.0942, 0.5568], ["O", 0.3747, 0.1668, 0.5036], ["O", 0.7746, 0.7779, 0.5143], ["O", 0.2182, 0.0167, 0.521], ["Al", 0.8971, 0.6955, 0.7145], ["O", 0.3428, 0.7726, 0.8831], ["O", 0.812, 0.9925, 0.5298], ["O", 0.2592, 0.359, 0.627], ["O", 0.6559, 0.356, 0.8439], ["O", 0.7094, 0.3818, 0.6943], ["O", 0.4637, 0.5776, 0.4964], ["O", 0.4682, 0.4315, 0.613], ["O", 0.3587, 0.5671, 0.6745], ["O", 0.2223, 0.5956, 0.9659], ["Al", 0.1109, 0.7431, 0.5015], ["Nb", 0.4325, 0.047, 0.8078], ["O", 0.9567, 0.2035, 0.8299], ["O", 0.327, 0.599, 0.8353], ["O", 0.7608, 0.1783, 0.9657], ["O", 0.7938, 0.3938, 0.7726], ["Nb", 0.1684, 0.1796, 0.9359], ["O", 0.2034, 0.4937, 0.7555], ["O", 0.2156, 0.7468, 0.7948], ["O", 0.669, 0.6314, 0.4636], ["O", 0.6708, 0.6219, 0.8918], ["O", 0.8518, 0.078, 0.6779], ["Al", 0.8724, 0.8856, 0.5009], ["O", 0.6552, 0.3096, 0.5022], ["Al", 0.7183, 0.0537, 0.564], ["O", 0.7723, 0.8272, 0.8921], ["O", 0.2447, 0.2882, 0.5505], ["O", 0.5251, 0.6182, 0.58], ["Al", 0.605, 0.5468, 0.9274], ["O", 0.3438, 0.9864, 0.8453], ["O", 0.5041, 0.0235, 0.6355], ["O", 0.4565, 0.3522, 0.5397], ["O", 0.579, 0.1529, 0.462], ["O", 0.117, 0.6734, 0.5466], ["O", 0.5546, 0.4445, 0.7801], ["O", 0.5628, 0.0103, 0.7833], ["Nb", 0.0293, 0.8609, 0.6524], ["Nb", 0.2189, 0.625, 0.6717], ["Nb", 0.8007, 0.89, 0.7831], ["O", 0.5929, 0.5419, 0.656], ["Nb", 0.7543, 0.2962, 0.9329], ["O", 0.9176, 0.7973, 0.6789], ["O", 0.3863, 0.4512, 0.9795], ["O", 0.1421, 0.0902, 0.8219], ["Nb", 0.3018, 0.8627, 0.7431], ["Al", 0.3851, 0.274, 0.7118], ["O", 0.0471, 0.0088, 0.6636], ["O", 0.9654, 0.0118, 0.4858], ["Al", 0.6001, 0.2692, 0.693], ["O", 0.0699, 0.4768, 0.5782], ["Nb", 0.101, 0.5716, 0.9312], ["O", 0.1583, 0.0907, 0.9775], ["O", 0.3979, 0.3697, 0.8381], ["Nb", 0.2027, 0.1723, 0.5193], ["O", 0.2247, 0.8194, 0.4875], ["O", 0.865, 0.9087, 0.9656], ["O", 0.6728, 0.2187, 0.7364], ["O", 0.6702, 0.197, 0.8952], ["Nb", 0.7608, 0.6286, 0.51], ["O", 0.5366, 0.2127, 0.801], ["O", 0.4049, 0.8753, 0.9888], ["O", 0.6567, 0.1963, 0.6542], ["O", 0.0561, 0.5897, 0.8054], ["Al", 0.8036, 0.9373, 0.9208], ["Nb", 0.5572, 0.0764, 0.9153], ["O", 0.7636, 0.5141, 0.6228], ["Al", 0.0128, 0.5946, 0.8521], ["O", 0.2606, 0.4982, 0.9055], ["Nb", 0.2271, 0.7504, 0.8502], ["Al", 0.1778, 0.5705, 0.5769], ["O", 0.2535, 0.7088, 0.7249], ["O", 0.1496, 0.7808, 0.6662], ["O", 0.0192, 0.4888, 0.8845]]}, "structure_after_r2scan": {"lattice_angstrom": [[12.219, 0.0, 0.0], [0.0, 12.219, 0.0], [0.0, 0.0, 34.82]], "sites_fractional": [["In", 0.9677, 0.9801, 0.427], ["In", 0.2853, 0.2818, 0.4325], ["In", 0.0197, 0.5223, 0.4471], ["In", 0.2421, 0.7461, 0.4337], ["In", 0.5079, 0.015, 0.4394], ["In", 0.7283, 0.2384, 0.4483], ["In", 0.5313, 0.5169, 0.4463], ["In", 0.7543, 0.7464, 0.4283], ["As", 0.1281, 0.3892, 0.3977], ["As", 0.3798, 0.1265, 0.3931], ["As", 0.1273, 0.8806, 0.3917], ["As", 0.3858, 0.6224, 0.3993], ["As", 0.6362, 0.382, 0.3992], ["As", 0.8594, 0.1354, 0.394], ["As", 0.6192, 0.8794, 0.3947], ["As", 0.8887, 0.6165, 0.3931], ["In", 0.0029, 0.2538, 0.3528], ["In", 0.2536, 0.0052, 0.3492], ["In", 0.0017, 0.7499, 0.3497], ["In", 0.2538, 0.5048, 0.3513], ["In", 0.5084, 0.2571, 0.3522], ["In", 0.7489, 0.0007, 0.3499], ["In", 0.4978, 0.75, 0.3511], ["In", 0.7545, 0.501, 0.3508], ["As", 0.125, 0.125, 0.307], ["As", 0.375, 0.375, 0.307], ["As", 0.125, 0.625, 0.307], ["As", 0.375, 0.875, 0.307], ["As", 0.625, 0.125, 0.307], ["As", 0.875, 0.375, 0.307], ["As", 0.625, 0.625, 0.307], ["As", 0.875, 0.875, 0.307], ["In", 0.0, 0.0, 0.2632], ["In", 0.25, 0.25, 0.2632], ["In", 0.0, 0.5, 0.2632], ["In", 0.25, 0.75, 0.2632], ["In", 0.5, 0.0, 0.2632], ["In", 0.75, 0.25, 0.2632], ["In", 0.5, 0.5, 0.2632], ["In", 0.75, 0.75, 0.2632], ["As", 0.125, 0.375, 0.2193], ["As", 0.375, 0.125, 0.2193], ["As", 0.125, 0.875, 0.2193], ["As", 0.375, 0.625, 0.2193], ["As", 0.625, 0.375, 0.2193], ["As", 0.875, 0.125, 0.2193], ["As", 0.625, 0.875, 0.2193], ["As", 0.875, 0.625, 0.2193], ["In", 0.0, 0.25, 0.1755], ["In", 0.25, 0.0, 0.1755], ["In", 0.0, 0.75, 0.1755], ["In", 0.25, 0.5, 0.1755], ["In", 0.5, 0.25, 0.1755], ["In", 0.75, 0.0, 0.1755], ["In", 0.5, 0.75, 0.1755], ["In", 0.75, 0.5, 0.1755], ["As", 0.125, 0.125, 0.1316], ["As", 0.375, 0.375, 0.1316], ["As", 0.125, 0.625, 0.1316], ["As", 0.375, 0.875, 0.1316], ["As", 0.625, 0.125, 0.1316], ["As", 0.875, 0.375, 0.1316], ["As", 0.625, 0.625, 0.1316], ["As", 0.875, 0.875, 0.1316], ["In", 0.0019, 0.0005, 0.0874], ["In", 0.253, 0.242, 0.0879], ["In", 0.9938, 0.5071, 0.0877], ["In", 0.2455, 0.7531, 0.0895], ["In", 0.5046, 0.0001, 0.0842], ["In", 0.7455, 0.2511, 0.086], ["In", 0.5128, 0.4861, 0.0895], ["In", 0.7479, 0.7538, 0.087], ["As", 0.114, 0.3669, 0.0474], ["As", 0.3708, 0.123, 0.0406], ["As", 0.11, 0.8591, 0.0434], ["As", 0.3894, 0.6304, 0.0549], ["As", 0.5982, 0.3473, 0.0414], ["As", 0.8875, 0.1358, 0.0451], ["As", 0.6341, 0.8781, 0.0387], ["As", 0.863, 0.6243, 0.0417], ["In", 0.9699, 0.289, 0.9968], ["In", 0.2569, 0.9651, 0.0045], ["In", 0.9604, 0.7719, 0.9961], ["In", 0.2612, 0.4946, 0.0217], ["In", 0.4178, 0.2653, 0.9831], ["In", 0.7666, 0.0178, 0.9984], ["In", 0.5144, 0.7217, 0.0028], ["In", 0.727, 0.4846, 0.0067], ["O", 0.1883, 0.2039, 0.4727], ["O", 0.8783, 0.7458, 0.762], ["O", 0.2947, 0.246, 0.9413], ["O", 0.2249, 0.8704, 0.9473], ["Al", 0.015, 0.3435, 0.9076], ["Nb", 0.3606, 0.828, 0.9374], ["O", 0.6852, 0.9756, 0.939], ["O", 0.4226, 0.1759, 0.6019], ["O", 0.806, 0.1695, 0.5544], ["O", 0.1549, 0.2879, 0.7929], ["O", 0.0587, 0.1614, 0.5382], ["Nb", 0.6908, 0.4319, 0.8072], ["Nb", 0.9776, 0.4748, 0.5403], ["Al", 0.4966, 0.0516, 0.5923], ["O", 0.3122, 0.5103, 0.56], ["O", 0.7545, 0.994, 0.6094], ["O", 0.3758, 0.7486, 0.5432], ["Al", 0.7929, 0.2967, 0.7338], ["Al", 0.3552, 0.5428, 0.9483], ["Al", 0.2333, 0.3456, 0.7585], ["O", 0.4435, 0.924, 0.4844], ["O", 0.1817, 0.0545, 0.8966], ["O", 0.0013, 0.8058, 0.5205], ["Al", 0.2113, 0.9959, 0.8533], ["Nb", 0.3649, 0.4807, 0.8707], ["Al", 0.4905, 0.0137, 0.6862], ["O", 0.4701, 0.5129, 0.9105], ["Nb", 0.0051, 0.1395, 0.6945], ["Al", 0.6694, 0.056, 0.7482], ["O", 0.4563, 0.942, 0.9202], ["Nb", 0.9235, 0.121, 0.5172], ["O", 0.3959, 0.9179, 0.7043], ["Al", 0.7468, 0.3001, 0.5451], ["O", 0.8825, 0.542, 0.4877], ["O", 0.2501, 0.3008, 0.7082], ["O", 0.4127, 0.6781, 0.952], ["O", 0.1168, 0.2683, 0.8803], ["O", 0.9152, 0.2338, 0.7228], ["O", 0.0503, 0.4302, 0.9521], ["O", 0.433, 0.3451, 0.461], ["Al", 0.6291, 0.1846, 0.8482], ["O", 0.0285, 0.2306, 0.9446], ["Nb", 0.8776, 0.0721, 0.845], ["Nb", 0.3765, 0.3123, 0.5908], ["O", 0.0076, 0.6618, 0.9538], ["O", 0.3383, 0.0985, 0.7743], ["O", 0.05, 0.6369, 0.732], ["O", 0.0717, 0.2436, 0.6638], ["O", 0.6318, 0.9983, 0.7023], ["Al", 0.1943, 0.0701, 0.7699], ["O", 0.9085, 0.6162, 0.5555], ["O", 0.5475, 0.0623, 0.8624], ["O", 0.8768, 0.2127, 0.4802], ["O", 0.8977, 0.6478, 0.8539], ["Nb", 0.6439, 0.4845, 0.6], ["O", 0.4106, 0.9574, 0.5682], ["Al", 0.4622, 0.3229, 0.8001], ["O", 0.6976, 0.5396, 0.5485], ["O", 0.7438, 0.1144, 0.8267], ["O", 0.4736, 0.1526, 0.702], ["O", 0.3745, 0.3123, 0.7618], ["Al", 0.4772, 0.4687, 0.6633], ["Al", 0.1058, 0.2202, 0.8326], ["Nb", 0.4271, 0.6063, 0.5466], ["O", 0.1476, 0.4856, 0.6752], ["O", 0.9192, 0.9398, 0.8193], ["O", 0.7082, 0.5742, 0.823], ["O", 0.4133, 0.8839, 0.7833], ["O", 0.2018, 0.932, 0.7536], ["O", 0.7844, 0.9721, 0.7558], ["O", 0.1563, 0.8649, 0.8476], ["O", 0.124, 0.6615, 0.885], ["O", 0.9982, 0.8065, 0.6047], ["O", 0.8234, 0.5769, 0.7041], ["O", 0.6168, 0.5945, 0.9769], ["O", 0.491, 0.3528, 0.6932], ["Nb", 0.3509, 0.9002, 0.5242], ["Nb", 0.169, 0.6257, 0.7643], ["O", 0.111, 0.6617, 0.4613], ["O", 0.2262, 0.6285, 0.6189], ["Al", 0.9949, 0.7281, 0.5638], ["O", 0.6676, 0.3444, 0.5835], ["O", 0.5122, 0.1507, 0.9525], ["O", 0.1034, 0.1165, 0.734], ["O", 0.7174, 0.7995, 0.821], ["O", 0.8617, 0.8616, 0.4513], ["O", 0.6495, 0.3991, 0.939], ["O", 0.8329, 0.3749, 0.9782], ["Nb", 0.7154, 0.0534, 0.6565], ["O", 0.8727, 0.3699, 0.5442], ["O", 0.8744, 0.0268, 0.8955], ["Nb", 0.498, 0.2546, 0.4989], ["Al", 0.7418, 0.4987, 0.6758], ["O", 0.068, 0.4479, 0.4993], ["Al", 0.1765, 0.3435, 0.6666], ["O", 0.8716, 0.3152, 0.9018], ["Nb", 0.7561, 0.6905, 0.8623], ["O", 0.5969, 0.0791, 0.5584], ["O", 0.3859, 0.1562, 0.5045], ["O", 0.787, 0.769, 0.5152], ["O", 0.2319, 0.0054, 0.5261], ["Al", 0.9126, 0.6742, 0.7192], ["O", 0.3319, 0.7644, 0.8837], ["O", 0.8241, 0.9843, 0.5301], ["O", 0.2739, 0.3411, 0.6298], ["O", 0.6659, 0.3304, 0.8451], ["O", 0.7201, 0.3662, 0.6968], ["O", 0.4767, 0.5646, 0.4995], ["O", 0.4833, 0.4145, 0.6158], ["O", 0.3685, 0.5543, 0.6744], ["O", 0.2218, 0.5847, 0.9703], ["Al", 0.1211, 0.738, 0.5038], ["Nb", 0.4461, 0.042, 0.8073], ["O", 0.9647, 0.1865, 0.8326], ["O", 0.3289, 0.5876, 0.8386], ["O", 0.7695, 0.1684, 0.9668], ["O", 0.7979, 0.3796, 0.7743], ["Nb", 0.17, 0.1648, 0.9327], ["O", 0.222, 0.488, 0.7584], ["O", 0.2533, 0.7401, 0.7923], ["O", 0.6764, 0.6255, 0.4657], ["O", 0.6769, 0.6111, 0.8979], ["O", 0.8505, 0.0753, 0.6781], ["Al", 0.8843, 0.8775, 0.5017], ["O", 0.6646, 0.3033, 0.5031], ["Al", 0.7315, 0.0457, 0.5633], ["O", 0.7892, 0.8076, 0.8949], ["O", 0.2594, 0.2682, 0.5546], ["O", 0.5316, 0.6034, 0.584], ["Al", 0.6044, 0.5336, 0.931], ["O", 0.3507, 0.9918, 0.8451], ["O", 0.5354, 0.0078, 0.6383], ["O", 0.4676, 0.3349, 0.5431], ["O", 0.5878, 0.1455, 0.4641], ["O", 0.1251, 0.6652, 0.5484], ["O", 0.5555, 0.4222, 0.784], ["O", 0.5771, 0.0088, 0.7814], ["Nb", 0.0302, 0.8453, 0.656], ["Nb", 0.229, 0.6126, 0.6713], ["Nb", 0.82, 0.8599, 0.788], ["O", 0.6057, 0.5278, 0.659], ["Nb", 0.7548, 0.2845, 0.9336], ["O", 0.9241, 0.7837, 0.6858], ["O", 0.3832, 0.4363, 0.9819], ["O", 0.1522, 0.0835, 0.8187], ["Nb", 0.3217, 0.8467, 0.745], ["Al", 0.3913, 0.2646, 0.7142], ["O", 0.0459, 0.9938, 0.6678], ["O", 0.9785, 0.0028, 0.4866], ["Al", 0.6084, 0.261, 0.694], ["O", 0.0791, 0.4683, 0.5804], ["Nb", 0.1023, 0.5615, 0.9343], ["O", 0.1657, 0.0859, 0.9772], ["O", 0.3895, 0.3588, 0.8417], ["Nb", 0.2128, 0.159, 0.5216], ["O", 0.2369, 0.8126, 0.4903], ["O", 0.8715, 0.8975, 0.969], ["O", 0.6817, 0.1974, 0.7356], ["O", 0.6668, 0.1861, 0.8991], ["Nb", 0.7691, 0.62, 0.5112], ["O", 0.5175, 0.1974, 0.8124], ["O", 0.3991, 0.8595, 0.9909], ["O", 0.6609, 0.1921, 0.653], ["O", 0.1005, 0.6174, 0.8141], ["Al", 0.8139, 0.9207, 0.9231], ["Nb", 0.565, 0.0546, 0.9174], ["O", 0.7758, 0.4999, 0.6252], ["Al", 0.0257, 0.5901, 0.8555], ["O", 0.2596, 0.491, 0.9094], ["Nb", 0.2249, 0.7326, 0.8485], ["Al", 0.1874, 0.5609, 0.5774], ["O", 0.2702, 0.6954, 0.7239], ["O", 0.1512, 0.7656, 0.6687], ["O", 0.0309, 0.4777, 0.885]]}, "definitions": "The barrier for holes is the channel's valence edge less the insulator's, and that for electrons is the insulator's conduction edge less the channel's. By our own rule, the glass's valence edge passes over one filled level for every 20 anions, which in oxides usually puts it 0.2 to 0.7 eV under the highest, and with nitrogen can put it further. Its conduction edge passes over up to as many empty levels that are spread over fewer than ten atoms.", "run_times": ["r²SCAN and HSE06 on the channel's crystal in our DFT code (8 atoms): 52 s on 16 vCPUs (AMD EPYC).", "melt, quench and vibrations of the glass with PET-MAD, 6 runs (108 atoms): 1,263 to 2,820 s each on 4 vCPUs (AMD EPYC, Intel Xeon).", "r²SCAN relaxation of the glass in our DFT code, 6 runs (108 atoms): 169 to 514 s each on 16 vCPUs (AMD EPYC, Intel Xeon).", "levels of the glass in our DFT code, once with HSE06 and twice with dielectric-dependent PBE0, 6 runs (108 atoms): 266 to 486 s each on 16 vCPUs (AMD EPYC, Intel Xeon).", "melt and quench of the insulator on the channel with PET-MAD, 10 runs (262 atoms): 832 to 2,066 s each on 16 vCPUs (AMD EPYC).", "r²SCAN relaxation of the stack in our DFT code, 10 runs (262 atoms): 267 to 650 s each on 16 vCPUs (AMD EPYC, Intel Xeon)."]}